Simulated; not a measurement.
{"formula": "La2NiRh3Si4", "space_group": "P-4m2", "property": "orbital make-up of the electronic states", "method": {"name": "r²SCAN, with Löwdin's projections of the states", "program": "our DFT code", "known_error": "In our tests on 61 crystals, our DFT code and VASP agreed within 0.05 eV on a centre and 1 point on a share nine times in ten, but another choice of orbitals often changes a share by 10 to 60% of itself, and typically moves a centre by 0.1 eV, or by 0.3 for an early metal's d and 0.7 for a metal's p."}, "notes": ["Our DFT code projects the states on free atoms' orbitals, made orthogonal by Löwdin's method, and our own script averages over energy, so counts and shares are approximate.", "A shell's centre is the mean energy of the middle 80% of its filled states, over all its element's atoms, and its marks are the means around their 10% and 90% points. Its count includes its share of the bonds, so a formally empty shell has one too.", "Energies are from the Fermi level, and states are counted down to −12 eV, or −17 for La 5d and Si 3p. A shell may have gaps between its marks, so its centre is a mean and needn't be a level. Weight in a distant band can pull a mark far out, and the centre too.", "Densities of states are of both spins, and are converged to about 5%, except beside narrow peaks and in dips. Those at the Fermi level are averaged over about 0.1 eV, so beside a steep edge they take in its tail.", "The rest of the states lies in shells that aren't named, such as most elements' outer s, or in no orbital, as between the atoms. Most metals' empty p shells aren't projected on, so their neighbours' counts and shares take in part of that weight.", "The d shell of La is wide enough to take in part of the neighbours' states, so its weight in the filled states and at the Fermi level can be too high.", "The f shell of La is empty in the free atom, so its count is mixed in from other states, and its weight in the filled states and at the Fermi level depends much on the projection."], "caution": "The crystal's structure or ground state is in some doubt; see the notes after the results.", "values": {"filled_shells": {"La 5d": {"electrons_per_atom": 2.2, "centre_eV": -2.82, "lower_mark_eV": -7.9, "upper_mark_eV": -0.3}, "La 4f": {"electrons_per_atom": 0.2, "centre_eV": -2.01, "lower_mark_eV": -5.3, "upper_mark_eV": -0.2}, "Ni 3d": {"electrons_per_atom": 8.8, "centre_eV": -2.23, "lower_mark_eV": -3.6, "upper_mark_eV": -1.2}, "Rh 4d": {"electrons_per_atom": 8.4, "centre_eV": -3.03, "lower_mark_eV": -5.1, "upper_mark_eV": -1.3}, "Si 3p": {"electrons_per_atom": 2.8, "centre_eV": -3.43, "lower_mark_eV": -6.6, "upper_mark_eV": -0.6}}, "states_at_the_fermi_level_per_eV_per_atom": 0.67, "mean_states_per_eV_per_atom_in_ranges_from_the_fermi_level": {"−1.5 to 0 eV": 0.59, "−0.3 to 0 eV": 0.7, "0 to 0.3 eV": 0.65, "0 to 1.5 eV": 0.45}, "shares_at_the_fermi_level_percent": {"Si 3p": 27, "Rh 4d": 26, "La 5d": 22, "Ni 3d": 12, "La 4f": 3, "the rest": 10}, "states_at_the_fermi_level_per_eV_per_atom_of_its_element": {"La 5d": 0.75, "La 4f": 0.088, "Ni 3d": 0.79, "Rh 4d": 0.57, "Si 3p": 0.46}}, "structure": {"cell": {"a": 4.194, "c": 9.855}, "sites": [["La", "2g", 0, 0.5, 0.2518], ["Ni", "1a", 0, 0, 0], ["Rh", "1b", 0.5, 0.5, 0], ["Rh", "2g", 0, 0.5, 0.6259], ["Si", "1c", 0.5, 0.5, 0.5], ["Si", "1d", 0, 0, 0.5], ["Si", "2g", 0, 0.5, 0.8772]], "relaxed_in": "r²SCAN", "starting_structure": "a calculated one from the Alexandria database"}, "ground_state": {"method": "r²SCAN", "program": "our DFT code", "energy_above_hull_meV_per_atom": 90, "magnetic_order": "antiferromagnetic", "kind_of_order_is_decided_in_this_method": false}, "notes_on_the_results": {"notes": ["Within 1.5 eV of the Fermi level the density of states, per eV and atom and averaged over about 0.1 eV, is highest (0.73) at −0.40 eV. Within 1.5 eV of the Fermi level it is lowest (0.30) at the upper end of that range.", "The remaining notes are on the crystal's structure and ground state.", "The magnetic order is undecided, since the lowest states are too close to rank with confidence. Only some starts reach its moments, and DFT often gives such a metal moments that the real one lacks, so this one's may not be real."]}, "run_times": {"this_property": ["Our DFT code, r²SCAN single point with density of states (20 atoms, 243 k-points, 1,024-point k-mesh for the density of states, spin-polarised): 1.9 min on 16 vCPUs (AMD EPYC)."]}}